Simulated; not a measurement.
{"series": "Fluorite oxides with 4 Ce on cation sites, in a cell of 32 formula units, as a (111) film at -2% strain", "what_changes": "the host", "about": "These values are gathered from the members' own records, and the series may have further members that aren't given here. A pair of members is compared in the methods that have both. The methods disagree on it if two put it in opposite orders, each by more than any stated margin, and it's otherwise too close to tell if one is within that margin. Signs are counted likewise. A percentage is null where the mean size is within the margin. Agreement between methods doesn't show that they're right.", "quantities": [{"quantity": "the tetragonal (P4₂/nmc) phase's energy over that of the polar phase in the film's named orientation, in meV per formula unit", "methods_and_checks": ["DFT, from structures that the learned potential PET-MAD proposed. Each semilocal functional has its own relaxations, and any other method is a single point on those of r²SCAN+rVV10. A film is a bulk cell, strained from its own composition's stress-free polar phase. This phase takes its lowest orientation on that plane in r²SCAN+rVV10, while the polar one that it's set against isn't turned. The other methods mostly keep that orientation, which needn't be their lowest. The nearest checks against measurements follow, for r²SCAN+rVV10. The tetragonal phase's energy over the monoclinic's at 0 K, against the heats of that change in hot HfO2 and ZrO2: 28% too high on 2 values (mark 30%); the change is 98% off. This missed our marks. Whether the dopants with which one lab found a high remanent polarisation (Y, La, Sr, Ba, Nd, Sm and Er) favour polar over monoclinic HfO2, at 6.25%, more than those with a low one (Al, Ga, In, Mg, Co and Ni): 42 of 42 pairs go the right way. This met our marks. The order within either group wasn't tested. Which way HfO2's phases move with more Y, Sr, Ba, Mg or Ce, against experiment: 5 of 6 go the right way. This met our marks. The wrong one is Mg's."], "members": [{"member": "Hf0.5Zr0.5O2", "note": "Its own record lists a doubt. The cell that is listed as tetragonal is so only on average. It has distorted with the cell's own period, and only 61% of the Hf and Zr that could have eight bonds keep them. An undistorted tetragonal phase would lie higher.", "r²SCAN+rVV10": 9.6, "r²SCAN": 9.2, "PBEsol": 5.3, "LDA": -8.1, "HSE06": 7.0}, {"member": "HfO2", "note": "Its own record lists a doubt. The cell that is listed as tetragonal is so only on average. It has distorted with the cell's own period, and only 18% of the Hf and Zr that could have eight bonds keep them. An undistorted tetragonal phase would lie higher.", "r²SCAN": 23.2, "PBEsol": 18.6, "LDA": 18.5, "HSE06": 10.3}, {"member": "ZrO2", "r²SCAN+rVV10": -9.5, "r²SCAN": -4.3, "PBEsol": -12.3, "LDA": -33.2, "HSE06": -2.2}]}, {"quantity": "the best-oriented polar phase's energy over that of the polar phase in the film's named orientation, in meV per formula unit", "methods_and_checks": ["DFT, from structures that the learned potential PET-MAD proposed. Each semilocal functional has its own relaxations, and any other method is a single point on those of r²SCAN+rVV10. A film is a bulk cell, strained from its own composition's stress-free polar phase. This phase takes its lowest orientation on that plane in r²SCAN+rVV10, while the polar one that it's set against isn't turned. The other methods mostly keep that orientation, which needn't be their lowest. The nearest checks against measurements follow, for r²SCAN+rVV10. The tetragonal phase's energy over the monoclinic's at 0 K, against the heats of that change in hot HfO2 and ZrO2: 28% too high on 2 values (mark 30%); the change is 98% off. This missed our marks. Whether the dopants with which one lab found a high remanent polarisation (Y, La, Sr, Ba, Nd, Sm and Er) favour polar over monoclinic HfO2, at 6.25%, more than those with a low one (Al, Ga, In, Mg, Co and Ni): 42 of 42 pairs go the right way. This met our marks. The order within either group wasn't tested. Which way HfO2's phases move with more Y, Sr, Ba, Mg or Ce, against experiment: 5 of 6 go the right way. This met our marks. The wrong one is Mg's."], "members": [{"member": "Hf0.5Zr0.5O2", "r²SCAN+rVV10": -0.3, "r²SCAN": -0.4, "PBEsol": -0.3, "LDA": -0.3, "HSE06": -0.4}, {"member": "HfO2", "r²SCAN+rVV10": -0.3, "r²SCAN": -0.4, "PBEsol": -0.4, "LDA": -0.3, "HSE06": -0.5}, {"member": "ZrO2", "r²SCAN+rVV10": -0.4, "r²SCAN": -0.4, "PBEsol": -0.4, "LDA": -0.4, "HSE06": -0.4}], "agreement": {"margin": 2.0, "all methods": {"on_each_member's_sign": {"agree": 0, "disagree": 0, "too_close_to_tell": 3}, "on_each_pair's_order": {"agree": 0, "disagree": 0, "too_close_to_tell": 3}}, "r²SCAN against r²SCAN+rVV10": {"on_each_member's_sign": {"agree": 0, "disagree": 0, "too_close_to_tell": 3}, "on_each_pair's_order": {"agree": 0, "disagree": 0, "too_close_to_tell": 3}, "mean_difference": -0.0667, "mean_absolute_difference_as_percent_of_the_mean_size": null, "mean_absolute_difference_in_changes_between_members_as_percent_of_their_mean_size": null}, "PBEsol against r²SCAN+rVV10": {"on_each_member's_sign": {"agree": 0, "disagree": 0, "too_close_to_tell": 3}, "on_each_pair's_order": {"agree": 0, "disagree": 0, "too_close_to_tell": 3}, "mean_difference": -0.0333, "mean_absolute_difference_as_percent_of_the_mean_size": null, "mean_absolute_difference_in_changes_between_members_as_percent_of_their_mean_size": null}, "LDA against r²SCAN+rVV10": {"on_each_member's_sign": {"agree": 0, "disagree": 0, "too_close_to_tell": 3}, "on_each_pair's_order": {"agree": 0, "disagree": 0, "too_close_to_tell": 3}, "mean_difference": 0.0, "mean_absolute_difference_as_percent_of_the_mean_size": null, "mean_absolute_difference_in_changes_between_members_as_percent_of_their_mean_size": null}, "HSE06 against r²SCAN+rVV10": {"on_each_member's_sign": {"agree": 0, "disagree": 0, "too_close_to_tell": 3}, "on_each_pair's_order": {"agree": 0, "disagree": 0, "too_close_to_tell": 3}, "mean_difference": -0.1, "mean_absolute_difference_as_percent_of_the_mean_size": null, "mean_absolute_difference_in_changes_between_members_as_percent_of_their_mean_size": null}}}, {"quantity": "the polar phase's gap, in eV", "methods_and_checks": ["DFT, from structures that the learned potential PET-MAD proposed. Each semilocal functional has its own relaxations, and any other method is a single point on those of r²SCAN+rVV10. A film is a bulk cell, strained from its own composition's stress-free polar phase. The gap counts a defect's level. The nearest checks against measurements follow. The HSE06 gap, against a film of Hf0.5Zr0.5O2: 6% too high on 1 value (mark 10%). This met our marks."], "members": [{"member": "Hf0.5Zr0.5O2", "r²SCAN+rVV10": 2.39, "r²SCAN": 2.35, "PBEsol": 2.1, "LDA": 2.16, "HSE06": 3.98}, {"member": "HfO2", "r²SCAN+rVV10": 2.39, "r²SCAN": 2.35, "PBEsol": 2.1, "LDA": 2.16, "HSE06": 4.0}, {"member": "ZrO2", "r²SCAN+rVV10": 2.38, "r²SCAN": 2.34, "PBEsol": 2.1, "LDA": 2.16, "HSE06": 3.97}], "agreement": {"margin": 0.03, "all methods": {"on_each_member's_sign": {"agree": 3, "disagree": 0}, "on_each_pair's_order": {"agree": 0, "disagree": 0, "too_close_to_tell": 3}}, "r²SCAN against r²SCAN+rVV10": {"on_each_member's_sign": {"agree": 3, "disagree": 0}, "on_each_pair's_order": {"agree": 0, "disagree": 0, "too_close_to_tell": 3}, "mean_difference": -0.04, "mean_absolute_difference_as_percent_of_the_mean_size": 1.7, "mean_absolute_difference_in_changes_between_members_as_percent_of_their_mean_size": null}, "PBEsol against r²SCAN+rVV10": {"on_each_member's_sign": {"agree": 3, "disagree": 0}, "on_each_pair's_order": {"agree": 0, "disagree": 0, "too_close_to_tell": 3}, "mean_difference": -0.287, "mean_absolute_difference_as_percent_of_the_mean_size": 12.0, "mean_absolute_difference_in_changes_between_members_as_percent_of_their_mean_size": null}, "LDA against r²SCAN+rVV10": {"on_each_member's_sign": {"agree": 3, "disagree": 0}, "on_each_pair's_order": {"agree": 0, "disagree": 0, "too_close_to_tell": 3}, "mean_difference": -0.227, "mean_absolute_difference_as_percent_of_the_mean_size": 9.5, "mean_absolute_difference_in_changes_between_members_as_percent_of_their_mean_size": null}, "HSE06 against r²SCAN+rVV10": {"on_each_member's_sign": {"agree": 3, "disagree": 0}, "on_each_pair's_order": {"agree": 0, "disagree": 0, "too_close_to_tell": 3}, "mean_difference": 1.6, "mean_absolute_difference_as_percent_of_the_mean_size": 66.9, "mean_absolute_difference_in_changes_between_members_as_percent_of_their_mean_size": null}}}, {"quantity": "the barrier to uniform reversal by the tetragonal structure, in meV per formula unit", "methods_and_checks": ["DFT, from structures that the learned potential PET-MAD proposed. Each semilocal functional has its own relaxations, and any other method is a single point on those of r²SCAN+rVV10. A film is a bulk cell, strained from its own composition's stress-free polar phase. A barrier is its top over the starting state, so it leaves out the larger climb from any lower structure on the way. Barriers have no measured values. The nearest checks against measurements follow, for r²SCAN+rVV10. The steepest slope of a uniform reversal's energy against its polarisation, on the route where it's least, against the coercive fields along c of (111) HfO2 films with Ce, Y or Zr: 7.7 times as large on 5 values (mark 50%). This missed our marks. Films switch by nuclei and moving walls."], "members": [{"member": "Hf0.5Zr0.5O2", "r²SCAN+rVV10": 40.6, "r²SCAN": 38.8, "PBEsol": 35.4, "LDA": 33.7, "HSE06": 33.9}, {"member": "HfO2", "r²SCAN+rVV10": 53.1, "r²SCAN": 49.1, "PBEsol": 47.0, "LDA": 46.7, "HSE06": 41.9}, {"member": "ZrO2", "r²SCAN+rVV10": 23.6, "r²SCAN": 21.7, "PBEsol": 21.1, "LDA": 20.5, "HSE06": 19.9}], "agreement": {"margin": 2.0, "all methods": {"on_each_member's_sign": {"agree": 3, "disagree": 0}, "on_each_pair's_order": {"agree": 3, "disagree": 0}}, "r²SCAN against r²SCAN+rVV10": {"on_each_member's_sign": {"agree": 3, "disagree": 0}, "on_each_pair's_order": {"agree": 3, "disagree": 0}, "mean_difference": -2.57, "mean_absolute_difference_as_percent_of_the_mean_size": 6.6, "mean_absolute_difference_in_changes_between_members_as_percent_of_their_mean_size": 7.5}, "PBEsol against r²SCAN+rVV10": {"on_each_member's_sign": {"agree": 3, "disagree": 0}, "on_each_pair's_order": {"agree": 3, "disagree": 0}, "mean_difference": -4.6, "mean_absolute_difference_as_percent_of_the_mean_size": 11.8, "mean_absolute_difference_in_changes_between_members_as_percent_of_their_mean_size": 12.2}, "LDA against r²SCAN+rVV10": {"on_each_member's_sign": {"agree": 3, "disagree": 0}, "on_each_pair's_order": {"agree": 3, "disagree": 0}, "mean_difference": -5.47, "mean_absolute_difference_as_percent_of_the_mean_size": 14.0, "mean_absolute_difference_in_changes_between_members_as_percent_of_their_mean_size": 12.9}, "HSE06 against r²SCAN+rVV10": {"on_each_member's_sign": {"agree": 3, "disagree": 0}, "on_each_pair's_order": {"agree": 3, "disagree": 0}, "mean_difference": -7.2, "mean_absolute_difference_as_percent_of_the_mean_size": 18.4, "mean_absolute_difference_in_changes_between_members_as_percent_of_their_mean_size": 25.4}}}, {"quantity": "the barrier to uniform reversal across the cation planes, in meV per formula unit", "methods_and_checks": ["DFT, from structures that the learned potential PET-MAD proposed. Each semilocal functional has its own relaxations, and any other method is a single point on those of r²SCAN+rVV10. A film is a bulk cell, strained from its own composition's stress-free polar phase. A barrier is its top over the starting state, so it leaves out the larger climb from any lower structure on the way. Barriers have no measured values. The nearest checks against measurements follow, for r²SCAN+rVV10. The steepest slope of a uniform reversal's energy against its polarisation, on the route where it's least, against the coercive fields along c of (111) HfO2 films with Ce, Y or Zr: 7.7 times as large on 5 values (mark 50%). This missed our marks. Films switch by nuclei and moving walls."], "members": [{"member": "Hf0.5Zr0.5O2", "r²SCAN+rVV10": 133.6, "r²SCAN": 147.1, "PBEsol": 138.7, "LDA": 136.2, "HSE06": 164.0}, {"member": "HfO2", "r²SCAN+rVV10": 150.1, "r²SCAN": 164.0, "PBEsol": 152.7, "LDA": 149.8, "HSE06": 176.3}, {"member": "ZrO2", "r²SCAN+rVV10": 118.2, "r²SCAN": 131.7, "PBEsol": 125.7, "LDA": 124.1, "HSE06": 151.8}], "agreement": {"margin": 2.0, "all methods": {"on_each_member's_sign": {"agree": 3, "disagree": 0}, "on_each_pair's_order": {"agree": 3, "disagree": 0}}, "r²SCAN against r²SCAN+rVV10": {"on_each_member's_sign": {"agree": 3, "disagree": 0}, "on_each_pair's_order": {"agree": 3, "disagree": 0}, "mean_difference": 13.6, "mean_absolute_difference_as_percent_of_the_mean_size": 10.2, "mean_absolute_difference_in_changes_between_members_as_percent_of_their_mean_size": 1.3}, "PBEsol against r²SCAN+rVV10": {"on_each_member's_sign": {"agree": 3, "disagree": 0}, "on_each_pair's_order": {"agree": 3, "disagree": 0}, "mean_difference": 5.07, "mean_absolute_difference_as_percent_of_the_mean_size": 3.8, "mean_absolute_difference_in_changes_between_members_as_percent_of_their_mean_size": 15.4}, "LDA against r²SCAN+rVV10": {"on_each_member's_sign": {"agree": 3, "disagree": 0}, "on_each_pair's_order": {"agree": 3, "disagree": 0}, "mean_difference": 2.73, "mean_absolute_difference_as_percent_of_the_mean_size": 2.2, "mean_absolute_difference_in_changes_between_members_as_percent_of_their_mean_size": 19.4}, "HSE06 against r²SCAN+rVV10": {"on_each_member's_sign": {"agree": 3, "disagree": 0}, "on_each_pair's_order": {"agree": 3, "disagree": 0}, "mean_difference": 30.1, "mean_absolute_difference_as_percent_of_the_mean_size": 22.4, "mean_absolute_difference_in_changes_between_members_as_percent_of_their_mean_size": 23.2}}}, {"quantity": "the barrier on the lowest free path found, in meV per formula unit", "methods_and_checks": ["DFT, from structures that the learned potential PET-MAD proposed. Each semilocal functional has its own relaxations, and any other method is a single point on those of r²SCAN+rVV10. A film is a bulk cell, strained from its own composition's stress-free polar phase. A barrier is its top over the starting state, so it leaves out the larger climb from any lower structure on the way. On a free path the rows of atoms needn't reverse in step, so its barrier depends on the cell's size. The main method is r²SCAN+rVV10. The other methods have only the saddle that is highest in the main one. Barriers have no measured values. The nearest checks against measurements follow, for r²SCAN+rVV10. The steepest slope of a uniform reversal's energy against its polarisation, on the route where it's least, against the coercive fields along c of (111) HfO2 films with Ce, Y or Zr: 7.7 times as large on 5 values (mark 50%). This missed our marks. Films switch by nuclei and moving walls."], "members": [{"member": "Hf0.5Zr0.5O2", "r²SCAN+rVV10": 17.4, "r²SCAN": 16.4, "PBEsol": 13.9, "LDA": 9.0, "HSE06": 14.7}, {"member": "HfO2", "note": "Its own record lists a doubt. On the free path HSE06 has only a point at the r²SCAN+rVV10 top, and is much lower there. Its own top may lie elsewhere on that path and be higher. The free path's top lies at 0.42 eV a cell in PET-MAD and 1.11 in r²SCAN+rVV10, where an atom has moved 0.26 Å from the path. So the search is a poor guide here, and it wasn't tested that this saddle still joins the two states.", "r²SCAN+rVV10": 34.6, "r²SCAN": 29.1, "PBEsol": 25.8, "LDA": 20.0, "HSE06": 18.3}, {"member": "ZrO2", "r²SCAN+rVV10": 9.0, "r²SCAN": 8.8, "PBEsol": 6.5, "LDA": 2.4, "HSE06": 8.1}], "agreement": {"margin": 2.0, "all methods": {"on_each_member's_sign": {"agree": 3, "disagree": 0}, "on_each_pair's_order": {"agree": 3, "disagree": 0}}, "r²SCAN against r²SCAN+rVV10": {"on_each_member's_sign": {"agree": 3, "disagree": 0}, "on_each_pair's_order": {"agree": 3, "disagree": 0}, "mean_difference": -2.23, "mean_absolute_difference_as_percent_of_the_mean_size": 11.0, "mean_absolute_difference_in_changes_between_members_as_percent_of_their_mean_size": 20.7}, "PBEsol against r²SCAN+rVV10": {"on_each_member's_sign": {"agree": 3, "disagree": 0}, "on_each_pair's_order": {"agree": 3, "disagree": 0}, "mean_difference": -4.93, "mean_absolute_difference_as_percent_of_the_mean_size": 24.3, "mean_absolute_difference_in_changes_between_members_as_percent_of_their_mean_size": 24.6}, "LDA against r²SCAN+rVV10": {"on_each_member's_sign": {"agree": 3, "disagree": 0}, "on_each_pair's_order": {"agree": 3, "disagree": 0}, "mean_difference": -9.87, "mean_absolute_difference_as_percent_of_the_mean_size": 48.5, "mean_absolute_difference_in_changes_between_members_as_percent_of_their_mean_size": 31.3}, "HSE06 against r²SCAN+rVV10": {"on_each_member's_sign": {"agree": 3, "disagree": 0}, "on_each_pair's_order": {"agree": 3, "disagree": 0}, "mean_difference": -6.63, "mean_absolute_difference_as_percent_of_the_mean_size": 32.6, "mean_absolute_difference_in_changes_between_members_as_percent_of_their_mean_size": 60.2}}}, {"quantity": "the polarisation that reverses by the tetragonal structure, in μC/cm²", "methods_and_checks": ["DFT, from structures that the learned potential PET-MAD proposed. Each semilocal functional has its own relaxations, and any other method is a single point on those of r²SCAN+rVV10. A film is a bulk cell, strained from its own composition's stress-free polar phase. The nearest checks against measurements follow, for r²SCAN+rVV10. The polarisation by the tetragonal route, against spontaneous ones inferred from Y-doped HfO2 films: 12% off on 3 values (mark 20%). This met our marks. That polarisation, against √3 times the remanent one of (111) HfO2 films with Ce, Y or Zr: 2.1 times as large on 5 values (mark 20%); the changes are 46% off; 2 of 2 go the right way. This missed our marks. A remanent value counts only the part of a film that is polar and switches."], "members": [{"member": "Hf0.5Zr0.5O2", "r²SCAN+rVV10": 52.0, "r²SCAN": 49.8, "PBEsol": 51.5, "LDA": 53.0}, {"member": "HfO2", "r²SCAN+rVV10": 52.4, "r²SCAN": 50.2, "PBEsol": 51.8, "LDA": 53.8}, {"member": "ZrO2", "r²SCAN+rVV10": 51.2, "r²SCAN": 48.7, "PBEsol": 50.6, "LDA": 51.4}], "agreement": {"margin": 0.3, "all methods": {"on_each_member's_sign": {"agree": 3, "disagree": 0}, "on_each_pair's_order": {"agree": 2, "disagree": 0, "too_close_to_tell": 1}}, "r²SCAN against r²SCAN+rVV10": {"on_each_member's_sign": {"agree": 3, "disagree": 0}, "on_each_pair's_order": {"agree": 3, "disagree": 0}, "mean_difference": -2.3, "mean_absolute_difference_as_percent_of_the_mean_size": 4.4, "mean_absolute_difference_in_changes_between_members_as_percent_of_their_mean_size": 25.0}, "PBEsol against r²SCAN+rVV10": {"on_each_member's_sign": {"agree": 3, "disagree": 0}, "on_each_pair's_order": {"agree": 2, "disagree": 0, "too_close_to_tell": 1}, "mean_difference": -0.567, "mean_absolute_difference_as_percent_of_the_mean_size": 1.1, "mean_absolute_difference_in_changes_between_members_as_percent_of_their_mean_size": 8.3}, "LDA against r²SCAN+rVV10": {"on_each_member's_sign": {"agree": 3, "disagree": 0}, "on_each_pair's_order": {"agree": 3, "disagree": 0}, "mean_difference": 0.867, "mean_absolute_difference_as_percent_of_the_mean_size": 1.7, "mean_absolute_difference_in_changes_between_members_as_percent_of_their_mean_size": 100.0}}}, {"quantity": "the polarisation that reverses across the cation planes, in μC/cm²", "methods_and_checks": ["DFT, from structures that the learned potential PET-MAD proposed. Each semilocal functional has its own relaxations, and any other method is a single point on those of r²SCAN+rVV10. A film is a bulk cell, strained from its own composition's stress-free polar phase. The nearest checks against measurements follow, for r²SCAN+rVV10. The polarisation by the tetragonal route, against spontaneous ones inferred from Y-doped HfO2 films: 12% off on 3 values (mark 20%). This met our marks. That polarisation, against √3 times the remanent one of (111) HfO2 films with Ce, Y or Zr: 2.1 times as large on 5 values (mark 20%); the changes are 46% off; 2 of 2 go the right way. This missed our marks. A remanent value counts only the part of a film that is polar and switches."], "members": [{"member": "Hf0.5Zr0.5O2", "r²SCAN+rVV10": 69.3, "r²SCAN": 70.8, "PBEsol": 70.2, "LDA": 70.7}, {"member": "HfO2", "r²SCAN+rVV10": 69.8, "r²SCAN": 71.2, "PBEsol": 70.4, "LDA": 70.7}, {"member": "ZrO2", "r²SCAN+rVV10": 69.2, "r²SCAN": 70.9, "PBEsol": 70.3, "LDA": 71.4}], "agreement": {"margin": 0.3, "all methods": {"on_each_member's_sign": {"agree": 3, "disagree": 0}, "on_each_pair's_order": {"agree": 0, "disagree": 1, "too_close_to_tell": 2}}, "r²SCAN against r²SCAN+rVV10": {"on_each_member's_sign": {"agree": 3, "disagree": 0}, "on_each_pair's_order": {"agree": 1, "disagree": 0, "too_close_to_tell": 2}, "mean_difference": 1.53, "mean_absolute_difference_as_percent_of_the_mean_size": 2.2, "mean_absolute_difference_in_changes_between_members_as_percent_of_their_mean_size": 50.0}, "PBEsol against r²SCAN+rVV10": {"on_each_member's_sign": {"agree": 3, "disagree": 0}, "on_each_pair's_order": {"agree": 0, "disagree": 0, "too_close_to_tell": 3}, "mean_difference": 0.867, "mean_absolute_difference_as_percent_of_the_mean_size": 1.2, "mean_absolute_difference_in_changes_between_members_as_percent_of_their_mean_size": 83.3}, "LDA against r²SCAN+rVV10": {"on_each_member's_sign": {"agree": 3, "disagree": 0}, "on_each_pair's_order": {"agree": 0, "disagree": 1, "too_close_to_tell": 2}, "mean_difference": 1.5, "mean_absolute_difference_as_percent_of_the_mean_size": 2.2, "mean_absolute_difference_in_changes_between_members_as_percent_of_their_mean_size": 216.7}}}]}